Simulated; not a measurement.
{"formula": "Ca3La2Pd4", "space_group": "P2_1/c", "property": "relaxed structure and formation energy", "method": {"name": "r²SCAN", "program": "dft", "known_error": "On alloys and other crystals with few anions or none in our tests, it missed measured formation enthalpies by 0.05 eV per atom and volumes by 1.5% on average. Its competing phases and elements may have used any of our builds. Put on one zero, their energies agreed within 0.13 meV per atom in nine of ten, but about one magnetic run in fifty ended in another state."}, "notes": ["A learned potential took the relaxation's first steps, and DFT finished it. No distortion of lower symmetry was looked for, except any that an order of spins or orbitals brings, so the crystal may be unstable against one.", "The hull is built from a list of measured and predicted phases of these elements, in the same method. Most of those were relaxed by a learned potential and then loosely by DFT, which in a few left the potential's cell as it was.", "In our tests the cohesive energies of 22 transition metals missed by 0.4 eV per atom on average, and a compound carries its elements' errors in proportion.", "The states at the Fermi level are averaged over about 0.1 eV.", "A label such as Ca1 counts that element's sites, in the structure's order.", "The formation energy is relative to fcc Ca, double hcp La and fcc Pd (ferromagnetic in r²SCAN, unlike the real metal; the moments lower that metal by about 10 meV per Pd atom).", "Our list of phases has no other structure of this formula, so none was compared."], "values": {"formation_energy_eV_per_atom": -0.711, "energy_above_hull_meV_per_atom": 9, "cohesive_energy_eV_per_atom": 4.1, "band_gap_eV": 0.0, "states_at_fermi_level_per_eV_per_atom": 0.44, "unenhanced_sommerfeld_coefficient_mJ_per_K2_per_mol_of_atoms": 1.04, "density_g_per_cm3": 6.03, "volume_Å3_per_atom": 25.18, "magnetic_order": "none", "dimensions_of_bonding": 3, "is_polar": false, "nearest_neighbours_Å": {"Pd–Pd": 2.77, "Ca–Pd": 2.92, "La–Pd": 3.03}, "neighbours": {"Ca1": "6 Pd (2 at 3.07, 2 at 3.09 and 2 at 3.21 Å), 4 Ca (2 at 3.43 and 2 at 3.44 Å) and 4 La (2 at 3.66 and 2 at 3.69 Å)", "Ca2": "6 Pd at 2.92 to 3.12 Å, 2 Ca at 3.43 and 3.44 Å and 1 La at 3.75 Å", "La": "7 Pd at 3.03 to 3.55 Å, 4 Ca at 3.66 to 3.88 Å and 2 La at 3.95 Å", "Pd1": "1 Pd at 2.77 Å, 5 Ca at 2.98 to 3.09 Å and 3 La (1 at 3.03, 1 at 3.09 and 1 at 3.55 Å)", "Pd2": "1 Pd at 2.91 Å, 4 Ca at 2.92 to 3.21 Å and 4 La at 3.06 to 3.47 Å"}, "lowest_mixture_of_other_formulas": [{"formula": "Ca3Pd2", "space_group": "R-3", "share_of_atoms": 0.556, "formation_energy_eV_per_atom": -0.621, "structure_is_from": "the Materials Project"}, {"formula": "LaPd", "space_group": "Cmcm", "share_of_atoms": 0.444, "formation_energy_eV_per_atom": -0.844, "structure_is_from": "the Materials Project"}], "energy_above_that_mixture_meV_per_atom": 9}, "structure": {"cell": {"a": 7.942, "b": 7.912, "c": 7.603, "beta": 108.4}, "sites": [["Ca", "2a", 0, 0, 0], ["Ca", "4e", 0.2506, 0.1755, 0.7533], ["La", "4e", 0.3075, 0.6824, 0.9285], ["Pd", "4e", 0.0262, 0.6304, 0.127], ["Pd", "4e", 0.4245, 0.0257, 0.149]], "relaxed_in": "r²SCAN", "before_relaxation": {"source": "a calculated one from the Alexandria database", "space_group": "P2_1/c", "cell": {"a": 7.962, "b": 7.955, "c": 7.633, "beta": 108.54}, "sites": [["Ca", "2a", 0, 0, 0], ["Ca", "4e", 0.2511, 0.1742, 0.7531], ["La", "4e", 0.307, 0.6815, 0.9299], ["Pd", "4e", 0.0258, 0.632, 0.1291], ["Pd", "4e", 0.4239, 0.0262, 0.151]]}}, "notes_on_the_results": {"notes": ["The relaxed crystal is itself among the listed phases, one from Alexandria.", "No lower state came from starting with parallel or opposed spins."]}, "run_times": {"relaxation_and_ground_state": ["The learned potential PET-MAD, first guess at the structure, which DFT may not use (18 atoms): 14 s on 4 vCPUs (Intel Xeon).", "r²SCAN single point (18 atoms, 3×3×3 k-mesh, spin-polarised): 35 s on 4 vCPUs (AMD EPYC).", "r²SCAN single point, 11 runs: from 9 s (18 atoms, 72 k-points, light settings) to 33 s (36 atoms, 40 k-points, spin-polarised, light settings) on 16 vCPUs, summing to 3.6 min.", "r²SCAN relaxation (18 atoms, 90 k-points, 5 steps): 21 s on 16 vCPUs (AMD EPYC).", "r²SCAN single point with band energies (18 atoms, 5×5×5 k-mesh, bands at 184 k-points): 38 s on 16 vCPUs (AMD EPYC).", "Together these used 76 vCPU-minutes."]}}